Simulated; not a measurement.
{"formula": "YVPt2Sn2", "space_group": "Pmn2_1", "property": "refractive index and optical absorption", "method": {"name": "r²SCAN by independent particles, moved to HSE06's gap, without excitons, local fields, phonons or spin–orbit coupling", "program": "dft", "known_error": "In our tests on 54 crystals with direct gaps over 1.2 eV, it missed the refractive index measured below the gap by 3% on average, while Abbe numbers were about a quarter too high, and absorption near the edge was often only half the measured."}, "notes": ["If p, d or f levels of Pt form a band edge, spin–orbit coupling mixes them, which can brighten a weak or forbidden transition, though not one that parity forbids, and can shrink the spread between polarisations.", "The onsets share the error of HSE06's gap. In our tests on nine compounds of Pd, Pt or Ir without moments, none an oxide, fluoride or chloride, HSE06 missed the measured gap by 0.3 eV on average, either way.", "Coordinates of k are in the reciprocal axes of the conventional cell.", "The remaining notes are on the crystal's structure and ground state.", "In an intermetallic compound, boride, carbide or silicide of a transition metal, the gap in r²SCAN can be too wide as well as too narrow."], "structure": {"cell": {"a": 4.481, "b": 8.932, "c": 6.383}, "sites": [["Y", "2a", 0, 0.1227, 0], ["V", "2a", 0, 0.62, 0.0131], ["Pt", "2a", 0, 0.3926, 0.2721], ["Pt", "2a", 0, 0.846, 0.2325], ["Sn", "2a", 0, 0.1343, 0.4928], ["Sn", "2a", 0, 0.6209, 0.5309]], "relaxed_in": "r²SCAN", "starting_structure": "a calculated one from the Open Quantum Materials Database"}, "values": {"refractive_index_at_long_wavelengths": 4.55, "electronic_permittivity": 20.7, "refractive_index_at_589_nm": 4.69, "refractive_index_at_589_nm_by_polarisation": {"along a": 4.38, "along b": 4.92, "along c": 4.81}, "birefringence_at_long_wavelengths": 0.057, "birefringence_at_589_nm": 0.538, "abbe_number": null, "onset_of_direct_absorption_at_1_per_μm_eV": 1.27, "onset_above_band_gap_eV": 0.44, "onset_of_direct_absorption_at_10_per_μm_eV": 1.42, "direct_absorption_at_589_nm_per_μm": 57, "efficiency_of_an_ideal_solar_cell_0.5_μm_thick_by_direct_absorption_percent": 18.7}, "ground_state": {"method": "r²SCAN", "program": "dft", "energy_above_hull_meV_per_atom": 37, "magnetic_order": "none"}, "notes_on_the_results": {"notes": ["Every transition is moved up by 0.32 eV, which makes the least direct gap 1.19 eV, as in HSE06. The band gap in HSE06 is 0.83 eV, and without phonons nothing is absorbed between the two.", "The transition across r²SCAN's least direct gap, at a point near k = (0.31, 0, 0), is weak: its Kane energy 2|p|²/m is 0.04 eV, as a mean over polarisations (0.00 along a, 0.00 along b and 0.12 along c). The first transition at that point whose mean Kane energy is 1 eV or more lies 1.50 eV higher.", "Some polarisation reaches 1 per μm at 1.23 eV, and at 1.34 eV all of them do, a spread of 0.11 eV. By axis, it is first reached at 1.26 eV along a, 1.34 eV along b and 1.23 eV along c.", "Up to 8 eV, the mean ε₂, smoothed by 0.1 eV, has peaks of 30 at 1.8 eV and 12 at 5.1 eV.", "Light of 589 nm lies above the direct gap, so the index there is the real part of a complex one, which we haven't tested and which can change fast with the wavelength. The mean index doesn't rise from 656 nm to 486, where it is 4.83 and 3.94, so it has no Abbe number.", "Sunlight (AM1.5G) offers 52.8 mA/cm² above the band gap of 0.83 eV, of which a film 500 nm thick on a mirror, with no reflection at its front, absorbs 37.8 by direct transitions. With only the radiative loss of a perfect absorber with that gap, a film's efficiency would be 18.7%. With so indirect a gap a real film also absorbs with a phonon's help, as silicon does, and could be far more efficient."]}, "run_times": {"this_property": ["HSE06 single point with band energies (12 atoms, 72 k-points, bands at 5 k-points): 43 s on 16 vCPUs (AMD EPYC).", "r²SCAN single point with independent-particle optics (12 atoms, 120 k-points, 30-point k-mesh for the optics, 177 bands, k·p interpolation between the k-points): 1.8 min on 4 vCPUs (AMD EPYC).", "r²SCAN single point with independent-particle optics (12 atoms, 120 k-points, 1 k-point for the optics, 58 empty bands): 64 s on 4 vCPUs (AMD EPYC).", "Together these used 23 vCPU-minutes."]}}